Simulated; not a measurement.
{"formula": "Ti3In", "space_group": "P6_3/mmc", "property": "vacancy", "of": {"defect": "Ti vacancy", "charge": 0}, "method": {"name": "r²SCAN supercell, relaxed in a fixed cell", "program": "dft", "known_error": "In 25 pure metals the vacancy's energy was 0.3 eV from the measured one on average and up to 1.1 eV off; no alloy or metallic compound was checked, and of magnetic compounds only two oxides, whose O vacancies were 0.3 and 0.9 eV too high."}, "notes": ["Those differ slightly, which adds to the error of any difference between the runs, and can by itself fail a check.", "The remaining notes are on the crystal's structure and ground state.", "A real form can lie above another if it is made at high pressure or temperature. DFT can also misrank two forms, as r²SCAN puts rutile above anatase, and hcp Co above bcc."], "caution": "The crystal's structure or ground state is in some doubt; see the notes after the results.", "values": {"formation_energy_with_its_atom_put_in_its_element_eV": null, "element_as": null, "change_of_net_moment_muB": null}, "structure": {"cell": {"a": 5.9, "c": 4.771}, "sites": [["Ti", "6h", 0.8345, 0.669, 0.25], ["In", "2c", "1/3", "2/3", 0.25]], "relaxed_in": "r²SCAN", "starting_structure": "a calculated one from the Materials Project"}, "ground_state": {"method": "r²SCAN", "program": "dft", "energy_above_hull_meV_per_atom": 20, "magnetic_order": "none"}, "notes_on_the_results": {"notes": ["Its energy isn't settled. It changes the moments of atoms over 5.1 Å away by up to 1.1 μB, so either its own holes or electrons have settled far from it, or the whole supercell has turned magnetic. In a supercell of 48 atoms that repeats every 9.5 Å, the calculation gave 1.18 eV for the vacancy, against ω-Ti (space group P6/mmm, lower in r²SCAN than its usual form). The cell's net moment changed by 5.95 μB. A lone vacancy's energy in this crystal may be very different, so nothing here counts as a value. A learned potential (PET-OMat) gave DFT its first guess.", "The remaining notes are on the crystal's structure and ground state.", "The crystal lies 20 meV per atom above another structure of this formula, one from the Materials Project in space group I4/mmm."]}, "run_times": {"this_property": ["The learned potential PET-OMat, relaxations of a supercell with a vacancy (47 atoms, 1 defect position): 17 s on 16 vCPUs (Intel Xeon).", "r²SCAN relaxation in a fixed cell, 3 runs (3×3×3 k-mesh): from 35 s (48 atoms, 4 steps) to 3.5 min (47 atoms, spin-polarised, 7 steps) on 16 vCPUs (AMD EPYC), summing to 4.8 min.", "r²SCAN single point, 3 runs (47 atoms, 3×3×3 k-mesh, spin-polarised): 2.1 to 2.3 min each on 16 vCPUs (AMD EPYC), summing to 6.5 min.", "r²SCAN single point, 2 runs (8 atoms): 9 s (162 k-points) and 20 s (1,296 k-points) on 4 vCPUs (AMD EPYC).", "r²SCAN single point, with its SCF unconverged (47 atoms, 3×3×3 k-mesh, spin-polarised): 17 min on 16 vCPUs (AMD EPYC).", "r²SCAN single point (47 atoms, 3×3×3 k-mesh, spin-polarised): 46 min on 32 vCPUs (AMD EPYC).", "r²SCAN single point (47 atoms, 6×6×6 k-mesh, spin-polarised): 61 min on 16 vCPUs (AMD EPYC).", "Together these used 48 vCPU-hours.", "Its runs, timed or not, include those on the perfect crystal, but not any shared ones behind its element's energy."]}}